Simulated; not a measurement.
{"formula": "Pd2Bi2Te", "space_group": "Cmc2_1", "property": "electric field gradients and quadrupole couplings", "method": {"name": "r²SCAN", "program": "our DFT code", "known_error": "In our tests on 74 crystals, 83 quadrupole couplings of various elements lay typically 10% from the measured ones, and within 25% four times in five, though small ones can be far off."}, "notes": ["The gradients are for atoms at rest. Vzz is the tensor's principal value of largest size. A coupling is the size of eQVzz/h, for the isotope's tabulated quadrupole moment Q (Stone, IAEA, INDC(NDS)-0833, 2021, and for Bi arXiv:2503.19488). A site's number counts its element's sites in the structure's order. The gradients are calculated with harder PAW data than usual, which can change the gradients at elements other than Bi by about a tenth.", "Spin–orbit coupling is left out, which can move the gradients at and beside Bi and Te. In our tests it moved some heavy elements' by next to nothing, and Bi's in Bi₂Se₃ by over half."], "caution": "Some of these results are doubtful; see the notes after them.", "structure": {"cell": {"a": 4.283, "b": 20.166, "c": 5.521}, "sites": [["Pd", "4a", 0, 0.1284, 0], ["Pd", "4a", 0, 0.3264, 0.1899], ["Bi", "4a", 0, 0.2716, 0.7041], ["Bi", "4a", 0, 0.4589, 0.4839], ["Te", "4a", 0, 0.107, 0.4916]], "relaxed_in": "r²SCAN", "starting_structure": "a calculated one from the Alexandria database"}, "values": {"sites": {"Pd1": {"Vzz_1e21_V_per_m2": 3.69, "asymmetry": 0.58, "isotope": "105Pd", "quadrupole_coupling_size_MHz": 59.0, "highest_NQR_line_MHz": 16.7}, "Pd2": {"Vzz_1e21_V_per_m2": 3.06, "asymmetry": 0.94, "isotope": "105Pd", "quadrupole_coupling_size_MHz": 48.8, "highest_NQR_line_MHz": 13.0}, "Bi1": {"Vzz_1e21_V_per_m2": 27.5, "asymmetry": 0.08, "Vzz_axis": "at 40° to its shortest bond (to Pd)", "isotope": "209Bi", "quadrupole_coupling_size_MHz": 280, "highest_NQR_line_MHz": 46.7}, "Bi2": {"Vzz_1e21_V_per_m2": 8.11, "asymmetry": 0.65, "Vzz_axis": "at 79° to its shortest bond (to Pd)", "isotope": "209Bi", "quadrupole_coupling_size_MHz": 82.7, "highest_NQR_line_MHz": 13.3}, "Te": {"Vzz_1e21_V_per_m2": 18.2, "asymmetry": 0.13}}}, "ground_state": {"method": "r²SCAN", "program": "our DFT code", "energy_above_hull_meV_per_atom": 88, "magnetic_order": "none"}, "notes_on_the_results": {"notes": ["At Bi2, a coarser mesh of k-points changes the gradient by 13%.", "By Löwdin's projections, Bi1's p orbital along the axis of Vzz holds 0.91 electrons, and the two across it 1.05 each on average; Bi2's p orbital along the axis of Vzz holds 0.97 electrons, and the two across it 1.03 each on average. These counts move charge from anions to cations, so they compare only between sites with like neighbours, and to about 0.03 electron. In our tests an imbalance of under 0.2 electron followed the gradient poorly.", "The gradient at Pd1 and Pd2 is what is left of large parts that cancel. In our repeats of gradients over 0.3 × 10²¹ V/m² that passed our other checks, our DFT code's and VASP's sizes differed by over a quarter at 3 of 36 sites of Pd and 12 of 55 of Pt.", "At Pd1, Pd2 and Te, a coarser mesh of k-points may change the gradient by up to a quarter, or by 0.04 × 10²¹ V/m² where it is small.", "Where the asymmetry is near 1, Vzz's sign and axis say little."]}, "run_times": {"this_property": ["Our DFT code, r²SCAN single point with electric field gradients, 2 runs (10 atoms, 800 eV cutoff): 53 s (900 k-points) and 1.9 min (1,600 k-points) on 16 vCPUs (AMD EPYC).", "Our DFT code, r²SCAN single point (10 atoms, 400 k-points): 84 s on 4 vCPUs (Intel Xeon).", "Together these used 50 vCPU-minutes."]}}